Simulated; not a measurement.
{"formula": "HfSbAs", "space_group": "P4/nmm", "property": "relaxed structure and formation energy", "method": {"name": "r²SCAN", "program": "dft", "known_error": "On compounds other than oxides and halides in our tests, it missed measured formation enthalpies by 0.06 eV per atom and volumes by 1.6% on average. Its competing phases and elements may have used any of our builds. Put on one zero, their energies agreed within 0.13 meV per atom in nine of ten, but about one magnetic run in fifty ended in another state."}, "notes": ["A learned potential took the relaxation's first steps, and DFT finished it. No distortion of lower symmetry was looked for, except any that an order of spins or orbitals brings, so the crystal may be unstable against one.", "The values with spin–orbit coupling rest on a further run, with no atom moved. All the others leave it out.", "The hull is built from a list of measured and predicted phases of these elements, in the same method. Most of those were relaxed by a learned potential and then loosely by DFT, which in a few left the potential's cell as it was.", "In our tests the cohesive energies of 22 transition metals missed by 0.4 eV per atom on average, and a compound carries its elements' errors in proportion.", "The states at the Fermi level are averaged over about 0.1 eV.", "Our list of phases has no other structure of this formula, so none was compared."], "structure": {"origin_choice": 2, "cell": {"a": 3.896, "c": 8.372}, "sites": [["Hf", "2c", 0.25, 0.25, 0.2475], ["Sb", "2c", 0.25, 0.25, 0.6174], ["As", "2a", 0.75, 0.25, 0]], "relaxed_in": "r²SCAN", "before_relaxation": {"source": "a calculated one from the Alexandria database", "space_group": "P4/nmm", "origin_choice": 2, "cell": {"a": 3.907, "c": 8.421}, "sites": [["Hf", "2c", 0.25, 0.25, 0.2477], ["Sb", "2c", 0.25, 0.25, 0.6152], ["As", "2a", 0.75, 0.25, 0]]}}, "values": {"formation_energy_eV_per_atom": -0.637, "energy_above_hull_meV_per_atom": 130, "cohesive_energy_eV_per_atom": 4.56, "band_gap_eV": 0.0, "states_at_fermi_level_per_eV_per_atom": 0.43, "unenhanced_sommerfeld_coefficient_mJ_per_K2_per_mol_of_atoms": 1.01, "density_g_per_cm3": 9.8, "volume_Å3_per_atom": 21.18, "magnetic_order": "none", "formation_energy_with_spin_orbit_eV_per_atom": -0.64, "band_gap_with_spin_orbit_eV": 0.0, "states_at_fermi_level_with_spin_orbit_per_eV_per_atom": 0.41, "dimensions_of_bonding": 3, "is_polar": false, "nearest_neighbours_Å": {"As–As": 2.76, "Hf–As": 2.84, "Hf–Sb": 2.98}, "neighbours": {"Hf": "4 As at 2.84 Å and 5 Sb (4 at 2.98 and 1 at 3.10 Å)", "Sb": "5 Hf (4 at 2.98 and 1 at 3.10 Å) and 4 Sb at 3.38 Å", "As": "4 As at 2.76 Å and 4 Hf at 2.84 Å"}, "shortest_distances_of_other_pairs_Å": {"Hf–Hf": 3.9}, "lowest_mixture_of_other_formulas": [{"formula": "HfAs", "space_group": "P6_3/mmc", "share_of_atoms": 0.667, "formation_energy_eV_per_atom": -1.151, "structure_is_from": "the Materials Project"}, {"formula": "Sb", "share_of_atoms": 0.333}], "energy_above_that_mixture_meV_per_atom": 130}, "notes_on_the_results": {"notes": ["Through its 4 As, Hf shares edges with 4 Hf, and corners with 4 Hf (Hf–As–Hf 86°). That count leaves out Sb.", "The formation energy is relative to hcp Hf, rhombohedral Sb and black As (not its usual form).", "No lower state came from starting with parallel spins."]}, "run_times": {"relaxation_and_ground_state": ["The learned potential PET-MAD, first guess at the structure, which DFT may not use (6 atoms): 13 s on 4 vCPUs (AMD EPYC).", "r²SCAN single point, 5 runs (6 atoms): from 10 s (294 k-points, spin-polarised, light settings) to 17 s (72 k-points, spin-polarised) on 4 vCPUs, summing to 60 s.", "r²SCAN relaxation (6 atoms, 294 k-points, 6 steps): 18 s on 4 vCPUs (AMD EPYC).", "r²SCAN relaxation (6 atoms, 648 k-points, 5 steps): 6 s on 16 vCPUs (AMD EPYC).", "r²SCAN single point with band energies (6 atoms, 384 k-points, bands at 164 k-points): 15 s on 4 vCPUs (AMD EPYC).", "r²SCAN single point with density of states (6 atoms, 144 k-points, 1,152-point k-mesh for the density of states): 15 s on 4 vCPUs (AMD EPYC).", "r²SCAN+SOC single point with density of states (6 atoms, 144 k-points, 1,152-point k-mesh for the density of states): 15 s on 16 vCPUs (AMD EPYC).", "Together these used 14 vCPU-minutes."]}}